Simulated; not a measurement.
{"formula": "Tl4Ce3PuSe8", "space_group": "R-3m", "property": "effective masses", "method": {"name": "r²SCAN+rVV10 without spin–orbit coupling or phonons, as the bare bands' conductivity masses, averaged over each edge's carriers at 300 K", "program": "The DFT code and BoltzTraP2 26.3.1"}, "notes": ["A carrier's mass is the harmonic mean over directions.", "The distance to the next band is the least at one k-point, among the states within 0.1 eV of the edge.", "A density-of-states mass is that of one band with both spins which would hold as many carriers.", "Spin–orbit coupling splits a degenerate valence top, and can make the holes' density-of-states mass lighter.", "The moments are held in their order, which a real crystal may have lost at 300 K. Another order, even of nearly the same energy, can halve or double a heavy mass.", "Values are capped at 50 mₑ. A heavier mass is only rough, and the interpolation's noise can make it far too light.", "The calculated cell is nearly 4 copies of a smaller one. That folds the bands, so the next band can be the same one, brought from another wavevector.", "In reality an actinide's 5f bands are much changed by spin–orbit coupling and by correlation, which are left out, so the figures for any edge that is made of them are only a rough guide.", "The remaining notes are on the crystal's structure and ground state.", "r²SCAN leaves the 4f electron of trivalent Ce at the Fermi level, which can make an insulator a metal. A partly filled 4f shell has several states in r²SCAN, and a calculation can end in one that is up to 0.1 eV per atom above the lowest.", "A partly filled 5f shell has several states in r²SCAN, and a calculation can end in one that is up to 0.1 eV per atom above the lowest, with another gap and another ranking of the magnetic orders.", "r²SCAN puts the filled 5f levels of plutonium too high and the empty ones too low, so the real gap may be much wider than r²SCAN's.", "The ground state's two gaps alone don't show whether spin–orbit coupling has inverted the bands.", "r²SCAN+rVV10 can choose the wrong magnetic order, or give one to a crystal that really has none."], "caution": "Some of these results are doubtful; see the notes after them.", "structure": {"cell": {"a": 8.64, "c": 22.804}, "sites": [["Tl", "3a", 0, 0, 0], ["Tl", "9e", 0.5, 0, 0], ["Ce", "9d", 0.5, 0, 0.5], ["Pu", "3b", 0, 0, 0.5], ["Se", "6c", 0, 0, 0.2379], ["Se", "18h", 0.1649, 0.8351, 0.5703]], "relaxed_in": "r²SCAN+rVV10", "starting_structure": "a calculated one from the Alexandria database"}, "values": {"electron_mass_mₑ": "over 50", "electron_masses_by_direction_mₑ": {"in the ab plane": "over 50", "along c": "over 50"}, "electron_density_of_states_mass_mₑ": 15, "effective_density_of_conduction_states_at_300_K_per_cm3": 1.4e+21, "distance_to_the_next_conduction_band_of_its_spin_eV": 0.07, "distance_to_the_conduction_bottom_of_the_other_spin_eV": 1.13, "hole_mass_mₑ": "over 50", "hole_masses_by_direction_mₑ": {"in the ab plane": "over 50", "along c": "over 50"}, "hole_density_of_states_mass_mₑ": 21, "effective_density_of_valence_states_at_300_K_per_cm3": 2.5e+21, "distance_to_the_next_valence_band_of_its_spin_eV": 0.0, "distance_to_the_valence_top_of_the_other_spin_eV": 0.66}, "ground_state": {"method": "r²SCAN+rVV10", "program": "dft", "energy_above_hull_meV_per_atom": 7, "magnetic_order": "ferromagnetic", "kind_of_order_is_decided_in_this_method": false}, "notes_on_the_results": {"notes": ["Electrons: 140 mₑ in the ab plane and 130 along c, with a harmonic mean of 130. Their density-of-states mass, that of one band with both spins which would hold as many carriers as all their valleys do, is 14.9 mₑ. At the edge's own wavevector, the next band of its spin lies 0.07 eV higher. Among the states within 0.1 eV of the edge, that vertical distance is no smaller. The other spin's edge lies about 1.13 eV higher.", "Holes: 100 mₑ in the ab plane and 630 along c, with a harmonic mean of 140. Their density-of-states mass, that of one band with both spins which would hold as many carriers as all their valleys do, is 21.3 mₑ. Two bands of one spin meet at the edge, to within 5 meV. The other spin's edge lies about 0.66 eV lower.", "The gap of these bands, 0.20 eV, is well under HSE06's, 1.95, so their edges may be other states than the real ones, or have other shapes.", "The conduction band may be cerium's 4f, which r²SCAN misplaces.", "A check of the slopes at some points suggests that the interpolation makes the holes about 11% too heavy.", "The remaining notes are on the crystal's structure and ground state.", "The ground state's moments on plutonium are the spins alone, without the orbital moments that spin–orbit coupling brings. The real moments on plutonium, and their order, may be quite different, or they may vanish.", "The magnetic order is undecided, since the lowest states are too close to rank with confidence.", "The magnetic order is in doubt, since the runs that ranked the orders may have filled the orbitals differently."], "on_the_method": {"known_error": "We have no test on magnets or on bands as narrow as its electrons' and holes', whose masses depend strongly on the functional, and whose real carriers often hop as small polarons."}}, "run_times": {"this_property": ["r²SCAN+rVV10 single point with band energies, 3 runs (16 atoms, 448 k-points, bands at 19 k-points, spin-polarised): 6.9 to 7.5 min each on 16 vCPUs (Intel Xeon), summing to 21 min.", "r²SCAN+rVV10 single point with band energies, 5 runs (16 atoms, 448 k-points, spin-polarised): from 7.2 min to 20 min (both of those: bands at 19 k-points) on 32 vCPUs (Intel Xeon), summing to 63 min.", "r²SCAN+rVV10 single point with band energies, with its SCF unconverged (16 atoms, 448 k-points, bands at 19 k-points, spin-polarised): 12 min on 16 vCPUs (Intel Xeon).", "BoltzTraP2, band interpolation and Boltzmann transport (16 atoms, 7 bands, 95 irreducible k-points): 3 s on 4 vCPUs (AMD EPYC).", "Together these used 42 vCPU-hours."]}}